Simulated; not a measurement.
{"formula": "AgTaTeO6", "space_group": "P-31c", "property": "spin–orbit splittings at the band edges", "method": {"name": "r²SCAN with spin–orbit coupling", "program": "dft", "known_error": "In our tests on 11 semiconductors with no atom heavier than tellurium, r²SCAN's split-off energies were typically 5% under the measured ones (in Carrier and Wei, arXiv:cond-mat/0403409), while its gaps are usually too narrow, and its spin splittings have had only one test against measurement (Sakano et al., arXiv:1205.3005)."}, "notes": ["The bands, and so the gap, were made self-consistent with spin–orbit coupling, with no atom moved.", "The crystal has an inversion, which with time reversal keeps every level twofold, so no band's spins are split.", "The remaining notes are on the crystal's structure and ground state.", "r²SCAN puts Cu's and Ag's filled d levels too high, so such a compound's gap is typically 0.8 to 1.5 eV too narrow, and can close."], "structure": {"cell": {"a": 5.292, "c": 10.195}, "sites": [["Ag", "2b", 0, 0, 0], ["Ta", "2c", "1/3", "2/3", 0.25], ["Te", "2d", "2/3", "1/3", 0.25], ["O", "12i", 0.0089, 0.3876, 0.6446]], "relaxed_in": "r²SCAN", "starting_structure": "a calculated one from the Alexandria database"}, "values": {"r²SCAN_gap_without_the_coupling_eV": 1.1, "r²SCAN_gap_with_the_coupling_eV": 1.07, "valence_top_at": "M", "conduction_bottom_at": "Γ", "valence_spin_splitting_meV": 0, "valence_spin_splitting_coefficient_α_eV_Å": 0, "conduction_spin_splitting_meV": 0, "conduction_spin_splitting_coefficient_α_eV_Å": 0}, "ground_state": {"method": "r²SCAN", "program": "dft", "energy_above_hull_meV_per_atom": 36, "magnetic_order": "none"}, "notes_on_the_results": {"notes": ["Without the coupling, neither edge is a threefold level that lies clear of the other bands, so no split-off energy is given."]}, "run_times": {"this_property": ["r²SCAN+SOC single point with band energies (18 atoms, 48 k-points, with a search for the band edges over many further k-points): 16 s on 16 vCPUs (AMD EPYC)."]}}